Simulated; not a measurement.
{"formula": "Ca3Al3NbSi2O14", "space_group": "P321", "property": "barrier to an ion's migration", "of": {"ion": "Ca", "charge": 2, "mechanism": "vacancy", "path": "the easiest that leads in all three directions"}, "method": {"name": "r²SCAN in a supercell, on paths from nudged elastic bands in the learned potential PET-MAD", "program": "The DFT code, with UPET 0.3.1 and ASE 3.30 for the paths", "known_error": "For doubly charged ions in crystals without moments we have compared only four barriers with measurements, which plain r²SCAN missed by 0.1 to 0.3 eV, three of them too low."}, "notes": ["The barrier is the least energy, above the lowest form of one isolated vacancy, at which the hops that were found join into one network in three directions. The energy to make the vacancy, its binding to other defects, and zero-point motion are left out.", "The supercell has 69 atoms and repeats every 9.4 Å, with the crystal's lattice held. The vacancy is made by removing Ca²⁺, against a uniform background charge, so no polaron goes with it.", "The potential's own figures and the size corrections come from structures that the learned potential PET-MAD relaxed and DFT didn't. The potential was trained on r²SCAN, and has no notion of charge.", "Each energy has its own size correction, for the strain between the defect and its periodic copies, which the potential finds in a cell of 276 atoms. By a sum over point charges, the charge's interaction with its copies makes the barrier too high by about 1.0 eV divided by the static permittivity, which wasn't calculated.", "The search follows a limited number of forms and hops, and can miss a lower path.", "Fixed settings of the search for hops, unless a run says otherwise: BFGS relaxes the defect's forms to 0.015 eV/Å or for 150 steps, whichever comes first. Each hop is first relaxed halfway along, in up to 5 of the roomiest ways past the atoms in between. Only hops that may bear on a barrier, and a few more, get a band, by one of those ways. Another way gets one only if its middle lies below that band's top, so a lower way can be missed. A band starts with 5 to 9 images between its ends, and has springs of 1 eV/Å² and the improved tangent. FIRE moves it to 0.3 eV/Å or for 25 steps, and then, with its top image climbing and looser limits for the others, to 0.04 eV/Å or for 80 steps. A band that passes a resting place is split there. A top image that hasn't settled is then moved on its own, by BFGS. A hop is given up if its ends relax to other places, if over 0.12 eV/Å is left on its top image, or if an atom jumps over 2.2 Å between images. In a larger cell BFGS relaxes each form and saddle to 0.01 eV/Å or for 110 steps, with a saddle kept from moving along its unstable mode, or along its band if none is found. It counts as lost there if its fastest atom's distance to one of its 4 nearest neighbours changes by over 0.3 Å. Any band still running 120 minutes into the search is stopped, and so is any relaxation at 180 minutes.", "Fixed settings of the denser bands in PET-MAD: up to 12 hops that still have no saddle, and may decide the easiest path or the barrier that was asked for, get such bands from two starts, and keep the lower. Those have 7 to 35 images between their ends, whatever number the run has set, and springs of 5 eV/Å². FIRE moves them whole for up to 250 steps, and only then do their top images climb, by BFGS. They are given up 220 minutes into the search, and in this potential the search's other two limits on time are 180 minutes longer than usual.", "Fixed settings of DFT's correction of a hop: it takes up to 10 quasi-Newton steps, which start from the potential's force constants and move no atom over 0.2 Å. They end once the next is predicted to change the energy by under 0.02 eV, or 0.06 after the last that is allowed, and that change is added. A saddle whose first forces reach 0.15 eV/Å (rms) is also tested by a step off it, if any step is left.", "The remaining notes are on the crystal's structure and ground state.", "In a wide-gap oxide of Ti, V, Nb, Ta, Mo or W, the gap in r²SCAN is typically 0 to 15% below the measured edge of absorption, by our tests."], "values": {"barrier_in_all_three_directions_eV": 2.5, "hops_calculated_in_DFT": [{"between": "two Ca sites", "length_Å": 4.91, "direction": "along c", "saddle_above_the_lowest_form_eV": 2.5}], "neighbours_of_the_moving_ion": {"at_the_limiting_saddle": "6 O at 2.18 to 2.49 Å and 2 Si at 2.71 to 2.77 Å", "nearest_other_atom_there": "Al at 2.92 Å", "nearest_O_there_had_they_not_moved": "2.13 to 2.48 Å", "nearest_O_when_it_is_on_its_lattice_site": "6 at 2.36 to 2.62 Å"}, "size_correction_in_the_barrier_eV": -0.15, "by_the_learned_potential_alone": {"barrier_in_all_three_directions_eV": 2.56, "energies_along_the_limiting_hop_without_size_correction_eV": [0.0, 0.21, 0.87, 1.88, 2.52, 2.72, 2.56, 2.07, 1.01, 0.22, 0.0], "limiting_hop_bows_by_Å": 0.3}}, "structure": {"cell": {"a": 8.011, "c": 4.911}, "sites": [["Ca", "3e", 0.4232, 0, 0], ["Al", "3f", 0.7435, 0, 0.5], ["Nb", "1a", 0, 0, 0], ["Si", "2d", "1/3", "2/3", 0.4558], ["O", "2d", "1/3", "2/3", 0.7812], ["O", "6g", 0.0905, 0.2269, 0.7579], ["O", "6g", 0.155, 0.6835, 0.3197]], "relaxed_in": "r²SCAN", "starting_structure": "a calculated one from the Materials Cloud three-dimensional crystals database, as copied in the data set Massive Atomic Diversity"}, "ground_state": {"method": "r²SCAN", "program": "dft", "energy_above_hull_meV_per_atom": 17, "magnetic_order": "none"}, "notes_on_the_results": {"notes": ["The path also needs 1 other kind of hop, with a lower saddle, which this calculation left to the potential.", "On the potential's vacancy and saddle, r²SCAN found forces of 0.43 eV/Å (rms). Relaxing them in r²SCAN moved atoms by up to 0.16 Å. That took 4 steps for the vacancy and 5 steps for the saddle.", "Of 3 candidate hops, the potential has a finished band for 2. With no correction for the cell's size, it has the limiting hop's top at 2.72 eV. The lowest hop that this calculation left to the potential is one of 4.14 Å in the ab plane, with its top at 1.68 eV. Those with no finished band include one of 5.87 Å along ⟨1 −1 0⟩, whose roughly relaxed middle lies at 4.94 eV.", "The easiest path, which crosses the crystal in the ab plane, takes 1.79 eV, by a calculation that rests partly on structures which only the potential relaxed.", "In the supercell the potential has 1.68 eV for the saddle that limits its own easiest path, and on the same structures, with no atom moved, a second potential, PET-OMat, has 1.58 eV."]}, "run_times": {"this_property": ["The learned potential PET-MAD, relaxations and nudged elastic bands for a vacancy's hops, then single points of the smaller cell in PET-OMat (68 atoms, at least 2 paths, minima and saddles relaxed again with 275 atoms): 5.0 min on 16 vCPUs (AMD EPYC).", "The learned potential PET-MAD, finite-difference Hessian to precondition DFT's steps, 2 runs (68 atoms): 75 to 87 s each on 4 vCPUs (AMD EPYC).", "r²SCAN single point, 12 runs (68 atoms, 1 k-point, charged cell): 13 to 17 s each on 4 vCPUs (AMD EPYC), summing to 2.9 min.", "Together these used 1.7 vCPU-hours."]}}